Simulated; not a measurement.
{"formula": "Li2AgNpO6", "space_group": "C2/m", "property": "refractive index and optical absorption", "method": {"name": "r²SCAN by independent particles, moved to HSE06's gap, without excitons, local fields, phonons or spin–orbit coupling", "program": "dft", "known_error": "In our tests on 54 crystals with direct gaps over 1.2 eV, it missed the refractive index measured below the gap by 3% on average, while Abbe numbers were about a quarter too high, and absorption near the edge was often only half the measured."}, "notes": ["The onsets share the error of HSE06's gap. In our three tests on gaps that end in an empty f level, HSE06 without spin–orbit coupling lay 0 to 1.1 eV above the measured optical gap.", "Coordinates of k are in the reciprocal axes of the conventional cell.", "The remaining notes are on the crystal's structure and ground state.", "Where empty 5f levels set the gap, that in r²SCAN can be far narrower than a hybrid functional's, and we haven't tested it against measurement."], "caution": "Some of these results are doubtful; see the notes after them.", "structure": {"cell": {"a": 9.939, "b": 5.503, "c": 4.961, "beta": 113.62}, "sites": [["Li", "4i", 0.2574, 0, 0.8629], ["Ag", "2a", 0, 0, 0], ["Np", "2d", 0, 0.5, 0.5], ["O", "4i", 0.3264, 0, 0.5428], ["O", "8j", 0.0969, 0.2418, 0.8401]], "relaxed_in": "r²SCAN", "starting_structure": "a calculated one from the Alexandria database"}, "values": {"refractive_index_at_long_wavelengths": 2.4, "electronic_permittivity": 5.74, "refractive_index_at_589_nm": 2.74, "refractive_index_at_589_nm_by_polarisation": {"at 34° from a": 2.31, "along b": 2.9, "at 10° from c": 2.98}, "birefringence_at_long_wavelengths": 0.393, "birefringence_at_589_nm": 0.674, "abbe_number": null, "onset_of_direct_absorption_at_1_per_μm_eV": 2.01, "onset_above_band_gap_eV": 0.3, "onset_of_direct_absorption_at_10_per_μm_eV": 2.81, "direct_absorption_at_589_nm_per_μm": 2.0, "efficiency_of_an_ideal_solar_cell_0.5_μm_thick_by_direct_absorption_percent": 18.6}, "ground_state": {"method": "r²SCAN", "program": "dft", "energy_above_hull_meV_per_atom": 72, "magnetic_order": "none"}, "notes_on_the_results": {"notes": ["Every transition is moved up by 1.19 eV, which makes the least direct gap 1.91 eV, as in HSE06. The band gap in HSE06 is 1.70 eV, and without phonons nothing is absorbed between the two.", "The transition across r²SCAN's least direct gap, at the zone-boundary point k = (1, 0, −0.5), is forbidden or nearly so: its Kane energy 2|p|²/m is under 0.01 eV. No transition at that point up to 3.0 eV higher has a mean Kane energy of 1 eV.", "Some polarisation reaches 1 per μm at 1.97 eV, and at 2.10 eV all of them do, a spread of 0.13 eV. The first polarisation lies at 4° from c and the last perpendicular to the bc plane, 86° apart.", "Up to 9 eV, the mean ε₂, smoothed by 0.1 eV, has peaks of 7.0 at 3.9 eV and 4.9 at 6.0 eV.", "Light of 589 nm lies above the direct gap, so the index there is the real part of a complex one, which we haven't tested and which can change fast with the wavelength. The mean index rises by 0.1055 from 656 to 486 nm, for an Abbe number of 16.6, which doesn't count, since the crystal absorbs at or near those wavelengths.", "Sunlight (AM1.5G) offers 22.3 mA/cm² above the band gap of 1.70 eV, of which a film 500 nm thick on a mirror, with no reflection at its front, absorbs 14.5 by direct transitions. With only the radiative loss of a perfect absorber with that gap, a film's efficiency would be 18.6%. That is as uncertain as the absorption near the edge.", "The shift exceeds the gap that it corrects, so the strength of the absorption near the edge is uncertain. With an empty 5f shell, the real absorption can begin far under HSE06's gap. UO₃'s begins about 1 eV under it (Wei et al., Chem. Sci. 16, 6744, 2025), and uranyl salts absorb from 2.5 eV (Skrodzki et al., Sci. Rep. 8, 11629, 2018), though our HSE06 gives UO₂F₂ a gap of 5.0 eV. If p, d or f levels of Np form a band edge, spin–orbit coupling mixes them, which can brighten a weak or forbidden transition, though not one that parity forbids, and can shrink the spread between polarisations. r²SCAN misplaces the f levels of Np, so the transitions from or to them are unreliable."]}, "run_times": {"this_property": ["HSE06 single point with band energies (10 atoms, 135 k-points, bands at 5 k-points): 2.4 min on 16 vCPUs (Intel Xeon).", "r²SCAN single point with independent-particle optics, 2 runs (10 atoms, 280 k-points): 14 s (1 k-point for the optics, 26 empty bands) and 2.9 min (41 empty bands, k·p interpolation between the k-points) on 4 vCPUs (AMD EPYC).", "Together these used 51 vCPU-minutes."]}}